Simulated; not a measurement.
{"formula": "AgAsSe2", "space_group": "R-3m", "property": "electronic permittivity and Born charges", "method": {"name": "HSE06 perturbation theory, with the ions held, on the structure from r²SCAN", "program": "dft", "known_error": "In our tests of HSE06 on 19 crystals without moments, the electronic permittivity was typically 2% from the measured one, and at worst 35% too low."}, "notes": ["The indices and the reflectance, at normal incidence, hold well below the gap and above the vibrations, and the polarisability is by Clausius and Mossotti's relation. A single permittivity is a mean over directions, and the single index and the reflectance follow from the mean electronic permittivity. The principal indices are listed lowest first, and the birefringence is their spread.", "Tensors have x along a and y in the plane of a and b, and a Born tensor is that of the atom at its site's listed position, with a row for each direction of the field.", "The structure's stability wasn't tested in HSE06.", "The remaining notes are on the crystal's structure and ground state.", "A real form can lie above another if it is made at high pressure or temperature. DFT can also misrank two forms, as r²SCAN puts rutile above anatase, and hcp Co above bcc.", "r²SCAN puts Cu's and Ag's filled d levels too high, so such a compound's gap is typically 0.6 to 1.1 eV too narrow, and can close."], "caution": "Some of these results are doubtful; see the notes after them.", "structure": {"cell": {"a": 3.893, "c": 19.609}, "sites": [["Ag", "3a", 0, 0, 0], ["As", "3b", 0, 0, 0.5], ["Se", "6c", 0, 0, 0.2455]], "relaxed_in": "r²SCAN", "starting_structure": "a measured one from the Crystallography Open Database"}, "values": {"electronic_permittivity": 24.4, "refractive_index": 4.94, "principal_refractive_indices": [4.057, 5.321, 5.321], "birefringence": 1.265, "reflectance_below_the_gap": 0.44, "electronic_polarisability_Å3_per_formula_unit": 18.2, "electronic_permittivity_tensor": [[28.3, 0, 0], [0, 28.3, 0], [0, 0, 16.5]], "born_charges_e": [{"site": "Ag", "mean": 2.41, "tensor": [[2.24, 0, 0], [0, 2.24, 0], [0, 0, 2.75]]}, {"site": "As", "mean": 6.67, "tensor": [[8.77, 0, 0], [0, 8.77, 0], [0, 0, 2.47]]}, {"site": "Se", "mean": -4.54, "tensor": [[-5.51, 0, 0], [0, -5.51, 0], [0, 0, -2.61]]}]}, "ground_state": {"method": "r²SCAN", "program": "dft", "energy_above_hull_meV_per_atom": 69, "magnetic_order": "none"}, "notes_on_the_results": {"notes": ["Where the gap without exact exchange is narrow or closed, as it is here, HSE06's electronic permittivity can be far off.", "The remaining notes are on the crystal's structure and ground state.", "The crystal lies 69 meV per atom above another structure of this formula, one built by analogy with a form of AgAsS₂, in space group R-3."]}, "run_times": {"this_property": ["HSE06 single point (4 atoms, 108 k-points): 8 s on 16 vCPUs (AMD EPYC).", "HSE06 DFPT permittivity and Born charges with their ground state (4 atoms, 108 k-points, 2,048-point k-mesh for the field's response in a reduced basis, 4,840-point k-mesh for the sum of the electric susceptibility, 3×3×3 k-mesh for the exact exchange in that response): 10 min on 32 vCPUs (AMD EPYC).", "Together these used 5.5 vCPU-hours."]}}